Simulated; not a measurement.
{"formula": "Mg5RhAu4", "space_group": "P4/mmm", "property": "plasma frequency and Fermi velocity", "method": {"name": "r²SCAN", "program": "The DFT code and BoltzTraP2 26.3.1", "known_error": "In our tests on 28 metals, its plasma frequencies missed the measured ones by 13% in the median and were mostly too high, most of all in the magnets Fe and FeSn, at 1.7 and 2.6 times the measured."}, "notes": ["BoltzTraP2 interpolated the bands from 1965 irreducible k-points. The sums over the Fermi surface are at 300 K, without spin–orbit coupling. The plasma frequency is Drude's, unscreened. All electrons are taken to have one mean free path λ, which isn't calculated. Correlations that make electrons heavier are left out."], "structure": {"cell": {"a": 3.241, "c": 16.066}, "sites": [["Mg", "1a", 0, 0, 0], ["Mg", "2g", 0, 0, 0.2061], ["Mg", "2g", 0, 0, 0.4108], ["Rh", "1d", 0.5, 0.5, 0.5], ["Au", "2h", 0.5, 0.5, 0.1045], ["Au", "2h", 0.5, 0.5, 0.3091]], "relaxed_in": "r²SCAN", "starting_structure": "a calculated one from the Alexandria database"}, "values": {"plasma_frequency_eV": 6.44, "rms_fermi_velocity_1e5_m_per_s": 9.77, "resistivity_times_mean_free_path_1e-16_ohm_m2": 12.5, "lowest_plasma_frequency_eV": 5.45, "highest_plasma_frequency_eV": 6.89, "resistivity_times_mean_free_path_along_best_axis_1e-16_ohm_m2": 11.2, "resistivity_times_mean_free_path_along_worst_axis_1e-16_ohm_m2": 16.0}, "ground_state": {"method": "r²SCAN", "program": "dft", "energy_above_hull_meV_per_atom": 6, "magnetic_order": "none"}, "notes_on_the_results": {"notes": ["The plasma frequency is 6.89 eV in the ab plane and 5.45 along c, with a root mean square of 6.44. On their own k-mesh, these sums have 0.28 states per eV and atom at the Fermi level.", "The resistivity times λ is 11.2 × 10⁻¹⁶ Ω m² in the ab plane and 16.0 along c, with a harmonic mean of 12.5."]}, "run_times": {"this_property": ["r²SCAN single point with band energies (10 atoms, 288 k-points, bands at 56 k-points): 15 s on 4 vCPUs (AMD EPYC).", "r²SCAN single point with band energies, 9 runs (10 atoms, 288 k-points): from 10 s (bands at 128 k-points) to 26 s (bands at 982 k-points) on 16 vCPUs (AMD EPYC), summing to 2.9 min.", "BoltzTraP2, band interpolation and Boltzmann transport, 5 runs (10 atoms, 9 bands): from 17 s (128 irreducible k-points) to 41 s (1,965 irreducible k-points) on 4 vCPUs (AMD EPYC), summing to 1.9 min.", "Together these used 54 vCPU-minutes."]}}